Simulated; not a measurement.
{"formula": "Tl3In3SnBr8", "space_group": "R-3m", "property": "effective masses", "method": {"name": "r²SCAN+rVV10 without spin–orbit coupling or phonons, as the bare bands' conductivity masses, averaged over each edge's carriers at 300 K", "program": "The DFT code and BoltzTraP2 26.3.1", "known_error": "In our tests against HSE06 with spin–orbit coupling, r²SCAN's mean masses were 8% off for the electrons of 12 semiconductors and 13% off for the holes of nine, which were mostly too light."}, "notes": ["A carrier's mass is the harmonic mean over directions.", "The distance to the next band is the least at one k-point, among the states within 0.1 eV of the edge.", "Spin–orbit coupling on its heavy atoms can change the masses markedly.", "Spin–orbit coupling splits a degenerate valence top, and can make the holes' density-of-states mass lighter.", "The remaining notes are on the crystal's structure and ground state.", "Without spin–orbit coupling, the gap in r²SCAN+rVV10 of a halide of Tl or Pb is typically about 10% too narrow.", "With spin–orbit coupling a gap in r²SCAN+rVV10 is usually too narrow, so it needn't be nearer the real one than the gap without."], "values": {"electron_mass_mₑ": 0.31, "electron_density_of_states_mass_mₑ": 0.3, "effective_density_of_conduction_states_at_300_K_per_cm3": 4.1e+18, "conduction_bottom_at": "Γ", "distance_to_the_next_conduction_band_eV": 0.14, "hole_mass_mₑ": 0.43, "hole_masses_by_direction_mₑ": {"in the ab plane": 0.45, "along c": 0.4}, "hole_density_of_states_mass_mₑ": 0.78, "effective_density_of_valence_states_at_300_K_per_cm3": 1.7e+19, "valence_top_at": "Γ", "distance_to_the_next_valence_band_eV": 0.0}, "structure": {"cell": {"a": 9.255, "c": 22.788}, "sites": [["Tl", "9d", 0.5, 0, 0.5], ["In", "9e", 0.5, 0, 0], ["Sn", "3a", 0, 0, 0], ["Br", "6c", 0, 0, 0.2508], ["Br", "18h", 0.1535, 0.8465, 0.076]], "relaxed_in": "r²SCAN+rVV10", "starting_structure": "a calculated one from the Alexandria database"}, "ground_state": {"method": "r²SCAN+rVV10", "program": "dft", "energy_above_hull_meV_per_atom": 83, "magnetic_order": "none"}, "notes_on_the_results": {"notes": ["Two bands meet at the valence top, to within 5 meV."]}, "run_times": {"this_property": ["r²SCAN+rVV10 single point with band energies, 6 runs (15 atoms, 16 k-points): from 8 s (bands at 83 k-points) to 52 s (bands at 320 k-points) on 16 vCPUs, summing to 2.6 min.", "BoltzTraP2, band interpolation and Boltzmann transport (15 atoms, 7 bands, 199 irreducible k-points): 4 s on 4 vCPUs (AMD EPYC).", "Together these used 41 vCPU-minutes."]}}